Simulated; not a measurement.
{"material": "amorphous Ta₀.₇P₀.₃O₂.₅ on InGaSb₂", "family": "amorphous insulators on silicon, germanium and other cubic channels", "design": {"channel": "InGaSb2", "host": "Ta", "guest": "P", "share": 0.3, "nitrogen": 0}, "what": "one cell of amorphous Ta₀.₇P₀.₃O₂.₅", "formula": "Ta21O75P9", "method": "Quenched from the melt with the learned potential PET-MAD, which also gave the vibrations, and relaxed with its cell in r²SCAN (our DFT code). The gap with vibrations is from one snapshot, so its difference from the gap at rest is noisy. A gap is at Γ. It passes over one filled level for every 20 anions, and up to as many empty ones that are spread over fewer than ten atoms. The optical permittivity is from r²SCAN in VASP.", "check_against_measurements": {"summary": "This method failed its check, against internal photoemission from one group on 12 channels and photoemission from seven groups on silicon. Between channels, a change in the insulator's conduction edge over the channel's valence edge was 0.68 eV off (root mean square), where 0.5 was allowed and predicting no change gives 0.70. A change of insulator was 0.69 eV off for electrons, against 0.64, and 0.87 for holes, against 0.92. Without silica, both were about twice as far off as predicting no change. Against internal photoemission, the conduction edges of insulators other than silica lay 0.5 eV too low on silicon, on average, and 0.5 eV too high on germanium. Barriers for holes were 0.7 eV too high on average, and Al₂O₃'s and HfO₂'s on silicon 0.9 to 2.3 eV too high. Nine of the alloy channels weren't compared, SiGe among them. The channel's gap, which the barrier for electrons subtracts, is unchecked, as are the density, the permittivity and the bonds.", "properties": {}}, "caveats": ["By our own rule, a cell is partly crystallised if its cations' strongest Bragg peak is over half a perfect crystal's. Glassy ones have 0.15 to 0.4 of it, and some lie between.", "The hybrid's gaps of these glasses can miss those of real films by about 2 eV either way. Silica's is 9.9 eV against a measured 8.9 (Afanas'ev and Stesmans, 2000)."], "quench_ps": 13.8, "partly_crystallised": false, "density_g_cm3": 5.256, "optical_permittivity_zz": 3.187, "gap_ev": {"r2scan": 4.038, "hse06": 5.149, "dielectric_dependent_pbe0": 6.52, "dielectric_dependent_pbe0_with_vibrations": 6.12}, "cations": {"P": {"anions_around": 4.0, "median_bond_angstrom": 1.541}, "Ta": {"anions_around": 5.714, "median_bond_angstrom": 1.973}}, "largest_force_left_ev_angstrom": 0.054, "structure_from_learned_potential": {"lattice_angstrom": [[11.957, 0.0, 0.0], [0.0, 11.957, 0.0], [0.0, 0.0, 11.957]], "sites_fractional": [["O", 0.496, 0.2957, 0.5599], ["P", 0.4567, 0.8817, 0.8363], ["Ta", 0.8269, 0.0059, 0.0138], ["O", 0.3681, 0.8067, 0.7733], ["P", 0.2166, 0.4435, 0.9515], ["O", 0.7915, 0.0635, 0.8677], ["O", 0.5239, 0.6615, 0.3455], ["P", 0.0896, 0.3183, 0.4042], ["O", 0.9845, 0.9565, 0.8254], ["O", 0.9471, 0.0815, 0.0713], ["Ta", 0.0741, 0.3928, 0.7543], ["O", 0.1645, 0.2169, 0.4075], ["O", 0.7239, 0.7683, 0.1819], ["Ta", 0.5097, 0.6657, 0.0073], ["O", 0.4126, 0.9831, 0.8873], ["O", 0.2096, 0.5223, 0.844], ["O", 0.9183, 0.7206, 0.8282], ["O", 0.7545, 0.8549, 0.8092], ["O", 0.8816, 0.8438, 0.6589], ["Ta", 0.7712, 0.6198, 0.1466], ["O", 0.1486, 0.4311, 0.4223], ["O", 0.0071, 0.3152, 0.5059], ["Ta", 0.605, 0.3365, 0.4641], ["O", 0.9798, 0.7353, 0.3645], ["O", 0.4751, 0.5379, 0.101], ["O", 0.5839, 0.1188, 0.7542], ["O", 0.9635, 0.4658, 0.8603], ["O", 0.2239, 0.6445, 0.4266], ["O", 0.5102, 0.3959, 0.3432], ["O", 0.0038, 0.0889, 0.3178], ["O", 0.6724, 0.4832, 0.4767], ["Ta", 0.841, 0.9924, 0.7325], ["O", 0.3267, 0.4324, 0.5597], ["Ta", 0.3473, 0.2846, 0.6443], ["O", 0.8551, 0.1989, 0.4374], ["O", 0.1501, 0.1454, 0.1822], ["O", 0.5062, 0.0383, 0.5702], ["O", 0.272, 0.6314, 0.658], ["Ta", 0.5046, 0.5263, 0.2543], ["O", 0.4531, 0.394, 0.7603], ["Ta", 0.1594, 0.0524, 0.3207], ["O", 0.4854, 0.7591, 0.1361], ["O", 0.332, 0.559, 0.2715], ["O", 0.198, 0.3156, 0.6924], ["O", 0.9778, 0.2983, 0.0665], ["O", 0.0879, 0.5036, 0.6386], ["Ta", 0.0132, 0.8291, 0.91], ["P", 0.5784, 0.0199, 0.6713], ["O", 0.1352, 0.348, 0.9071], ["O", 0.8514, 0.6419, 0.5088], ["Ta", 0.7557, 0.5425, 0.5968], ["P", 0.8255, 0.7677, 0.7497], ["O", 0.1412, 0.7584, 0.8404], ["O", 0.5269, 0.8007, 0.9079], ["Ta", 0.9844, 0.4406, 0.0113], ["O", 0.8286, 0.1994, 0.2316], ["O", 0.5324, 0.5617, 0.8639], ["Ta", 0.7484, 0.9014, 0.2604], ["O", 0.719, 0.2823, 0.5733], ["O", 0.2065, 0.9872, 0.4706], ["Ta", 0.515, 0.2348, 0.8473], ["O", 0.8183, 0.6123, 0.3109], ["O", 0.1452, 0.6652, 0.2313], ["O", 0.7576, 0.0401, 0.3531], ["O", 0.5395, 0.911, 0.7325], ["Ta", 0.8763, 0.2637, 0.5858], ["Ta", 0.2728, 0.6807, 0.811], ["O", 0.6265, 0.4977, 0.69], ["O", 0.3138, 0.7673, 0.2814], ["P", 0.5596, 0.4612, 0.7943], ["O", 0.5116, 0.1975, 0.9854], ["O", 0.0243, 0.3203, 0.2923], ["Ta", 0.3569, 0.0227, 0.468], ["P", 0.8605, 0.7, 0.3926], ["O", 0.6642, 0.2263, 0.3603], ["P", 0.7778, 0.1646, 0.3423], ["Ta", 0.9994, 0.1869, 0.1884], ["Ta", 0.0275, 0.7896, 0.2046], ["O", 0.4216, 0.8823, 0.4268], ["O", 0.8731, 0.8622, 0.9931], ["O", 0.7838, 0.8041, 0.3948], ["O", 0.3259, 0.4093, 0.9909], ["Ta", 0.2137, 0.5327, 0.5439], ["O", 0.0793, 0.8337, 0.0518], ["O", 0.968, 0.2875, 0.723], ["Ta", 0.475, 0.8008, 0.2956], ["O", 0.9067, 0.8945, 0.222], ["O", 0.7597, 0.669, 0.7051], ["O", 0.1319, 0.9118, 0.2615], ["O", 0.3747, 0.2049, 0.7782], ["P", 0.2528, 0.6558, 0.2987], ["O", 0.6567, 0.5263, 0.2172], ["O", 0.855, 0.4349, 0.6245], ["O", 0.7215, 0.9977, 0.124], ["O", 0.6682, 0.6393, 0.0242], ["O", 0.1328, 0.5014, 0.0394], ["O", 0.8574, 0.4988, 0.0746], ["O", 0.3255, 0.1596, 0.5598], ["O", 0.9276, 0.6884, 0.1369], ["O", 0.6246, 0.3656, 0.8542], ["O", 0.3536, 0.6637, 0.9425], ["O", 0.3334, 0.0775, 0.328], ["O", 0.8882, 0.1117, 0.6445], ["O", 0.588, 0.9076, 0.2874], ["O", 0.7014, 0.9983, 0.6419]]}, "structure_after_r2scan": {"lattice_angstrom": [[12.158, 0.242, -0.063], [0.242, 11.683, 0.036], [-0.063, 0.036, 11.746]], "sites_fractional": [["O", 0.5298, 0.2985, 0.5586], ["P", 0.4379, 0.8887, 0.857], ["Ta", 0.816, 0.9905, 0.0222], ["O", 0.3714, 0.8075, 0.7769], ["P", 0.2236, 0.4199, 0.9218], ["O", 0.7708, 0.0611, 0.882], ["O", 0.5098, 0.6563, 0.3728], ["P", 0.093, 0.3279, 0.3765], ["O", 0.9689, 0.962, 0.8298], ["O", 0.9324, 0.0702, 0.0783], ["Ta", 0.0703, 0.4125, 0.7266], ["O", 0.1633, 0.2199, 0.3932], ["O", 0.7289, 0.7584, 0.1799], ["Ta", 0.5138, 0.6521, 0.0048], ["O", 0.3704, 0.9841, 0.9005], ["O", 0.2083, 0.5234, 0.837], ["O", 0.925, 0.7234, 0.8134], ["O", 0.748, 0.8501, 0.811], ["O", 0.8631, 0.8577, 0.6523], ["Ta", 0.775, 0.6065, 0.1436], ["O", 0.1503, 0.4372, 0.4075], ["O", 0.9892, 0.328, 0.4551], ["Ta", 0.6126, 0.368, 0.4555], ["O", 0.9781, 0.7163, 0.3667], ["O", 0.4838, 0.51, 0.0825], ["O", 0.5485, 0.1433, 0.7868], ["O", 0.9809, 0.4607, 0.8641], ["O", 0.2297, 0.6479, 0.4183], ["O", 0.5125, 0.4123, 0.3395], ["O", 0.0052, 0.0938, 0.3263], ["O", 0.6483, 0.5209, 0.509], ["Ta", 0.8217, 0.0041, 0.7398], ["O", 0.3586, 0.4547, 0.5182], ["Ta", 0.3702, 0.3161, 0.6204], ["O", 0.8493, 0.1672, 0.4613], ["O", 0.1434, 0.1167, 0.1761], ["O", 0.478, 0.0428, 0.6065], ["O", 0.278, 0.6306, 0.6552], ["Ta", 0.5027, 0.5429, 0.2387], ["O", 0.4655, 0.4251, 0.7267], ["Ta", 0.1563, 0.0426, 0.3277], ["O", 0.4956, 0.7092, 0.1611], ["O", 0.3335, 0.5631, 0.2528], ["O", 0.22, 0.3851, 0.6444], ["O", 0.9894, 0.2747, 0.0394], ["O", 0.0808, 0.536, 0.6242], ["Ta", 0.0102, 0.8296, 0.908], ["P", 0.5551, 0.0412, 0.7077], ["O", 0.1552, 0.3302, 0.861], ["O", 0.8618, 0.6096, 0.5107], ["Ta", 0.7695, 0.5184, 0.6112], ["P", 0.8225, 0.7696, 0.743], ["O", 0.145, 0.7637, 0.843], ["O", 0.5052, 0.81, 0.9408], ["Ta", 0.9987, 0.4262, 0.0163], ["O", 0.8395, 0.2065, 0.2456], ["O", 0.5412, 0.5766, 0.8492], ["Ta", 0.7395, 0.8894, 0.2695], ["O", 0.7644, 0.3546, 0.5415], ["O", 0.206, 0.0035, 0.4929], ["Ta", 0.4569, 0.2559, 0.8863], ["O", 0.8268, 0.5882, 0.309], ["O", 0.1489, 0.6666, 0.2207], ["O", 0.7456, 0.0415, 0.3445], ["O", 0.5356, 0.928, 0.776], ["Ta", 0.9047, 0.2702, 0.578], ["Ta", 0.2759, 0.6824, 0.8086], ["O", 0.6728, 0.4619, 0.7319], ["O", 0.3132, 0.7755, 0.2745], ["P", 0.5644, 0.4595, 0.7988], ["O", 0.4588, 0.1778, 0.0097], ["O", 0.0439, 0.3299, 0.2527], ["Ta", 0.3522, 0.0335, 0.4815], ["P", 0.8642, 0.6752, 0.3956], ["O", 0.6772, 0.2438, 0.3656], ["P", 0.7812, 0.1644, 0.3512], ["Ta", 0.9981, 0.1756, 0.1825], ["Ta", 0.0189, 0.7833, 0.2065], ["O", 0.4208, 0.8796, 0.4561], ["O", 0.8689, 0.8454, 0.992], ["O", 0.7831, 0.7818, 0.3995], ["O", 0.3407, 0.3796, 0.9443], ["Ta", 0.2226, 0.5305, 0.5387], ["O", 0.0702, 0.8364, 0.057], ["O", 0.0397, 0.2681, 0.6686], ["Ta", 0.4648, 0.7988, 0.3252], ["O", 0.8961, 0.8897, 0.2266], ["O", 0.7659, 0.6647, 0.6981], ["O", 0.1198, 0.8978, 0.2854], ["O", 0.3539, 0.2364, 0.7586], ["P", 0.2548, 0.6604, 0.2898], ["O", 0.6566, 0.5294, 0.2189], ["O", 0.9005, 0.4236, 0.6639], ["O", 0.7075, 0.9836, 0.127], ["O", 0.6723, 0.6264, 0.0178], ["O", 0.1586, 0.4567, 0.0318], ["O", 0.8684, 0.4794, 0.0797], ["O", 0.3428, 0.1951, 0.5245], ["O", 0.9295, 0.6764, 0.1363], ["O", 0.5788, 0.365, 0.8923], ["O", 0.3576, 0.6503, 0.9401], ["O", 0.3269, 0.0559, 0.3284], ["O", 0.8707, 0.138, 0.6748], ["O", 0.5823, 0.8918, 0.2954], ["O", 0.6756, 0.0272, 0.6676]]}, "run_times": ["r²SCAN and HSE06 on the channel's crystal in our DFT code (8 atoms): 296 s on 16 vCPUs (Intel Xeon).", "melt, quench and vibrations of the glass with PET-MAD, 6 runs (105 atoms): 1,186 to 1,490 s each on 4 vCPUs (Intel Xeon).", "r²SCAN relaxation of the glass in our DFT code, 6 runs (105 atoms): 248 to 983 s each on 16 vCPUs (AMD EPYC, Intel Xeon).", "levels of the glass in our DFT code, once with HSE06 and twice with dielectric-dependent PBE0, 6 runs (105 atoms): 275 to 430 s each on 16 vCPUs (AMD EPYC, Intel Xeon).", "melt and quench of the insulator on the channel with PET-MAD, 10 runs (261 atoms): 1,205 to 3,281 s each on 16 vCPUs (AMD EPYC).", "r²SCAN relaxation of the stack in our DFT code, 10 runs (261 atoms): 444 to 1,252 s each on 16 vCPUs (AMD EPYC, Intel Xeon)."]}